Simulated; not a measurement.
{"formula": "ScMn6Ga6", "space_group": "Imm2", "property": "relaxed structure and formation energy", "method": {"name": "r²SCAN", "program": "dft", "known_error": "On magnetic metals in our tests, it missed measured formation enthalpies by 0.08 eV per atom and volumes by 2% on average. Its competing phases and elements may have used any of our builds. Put on one zero, their energies agreed within 0.13 meV per atom in nine of ten, but about one magnetic run in fifty ended in another state."}, "notes": ["A learned potential took the relaxation's first steps, and DFT finished it. No distortion of lower symmetry was looked for, except any that an order of spins or orbitals brings, so the crystal may be unstable against one.", "The hull is built from a list of measured and predicted phases of these elements, in the same method. Most of those were relaxed by a learned potential and then loosely by DFT, which in a few left the potential's cell as it was.", "In our tests the cohesive energies of 22 transition metals missed by 0.4 eV per atom on average, and a compound carries its elements' errors in proportion.", "The states at the Fermi level are averaged over about 0.1 eV.", "A label such as Mn1 counts that element's sites, in the structure's order.", "The formation energy is relative to hcp Sc (ferromagnetic in r²SCAN, unlike the real metal; the moments lower that metal by about 40 meV per Sc atom), antiferromagnetic δ-Mn (lower in r²SCAN than its usual form) and α-Ga.", "r²SCAN can give a metal moments that are too large, or that the real one lacks, and can choose the wrong order.", "r²SCAN's large moments on Mn made several metals' volumes over 5% too large in our tests."], "values": {"formation_energy_eV_per_atom": -0.279, "energy_above_hull_meV_per_atom": 27, "cohesive_energy_eV_per_atom": 3.39, "band_gap_eV": 0.0, "states_at_fermi_level_per_eV_per_atom": 0.46, "unenhanced_sommerfeld_coefficient_mJ_per_K2_per_mol_of_atoms": 1.08, "density_g_per_cm3": 6.66, "volume_Å3_per_atom": 15.22, "magnetic_order": "antiferromagnetic", "kind_of_order_is_decided_in_this_method": true, "net_moment_μB_per_formula_unit": 0.0, "dimensions_of_bonding": 3, "is_polar": true, "nearest_neighbours_Å": {"Mn–Mn": 2.52, "Mn–Ga": 2.57, "Sc–Ga": 2.87}, "neighbours": {"Sc": "8 Ga at 2.87 to 3.09 Å and 12 Mn (6 at 3.32, 2 at 3.34 and 4 at 3.39 Å)", "Mn1": "4 Mn (2 at 2.52 and 2 at 2.67 Å), 6 Ga at 2.57 to 2.78 Å and 2 Sc at 3.32 and 3.34 Å [distorted icosahedron]", "Mn2": "4 Mn (1 at 2.52, 2 at 2.59 and 1 at 2.67 Å), 6 Ga at 2.60 to 2.75 Å and 2 Sc at 3.32 and 3.39 Å [distorted icosahedron]", "Ga1": "6 Mn at 2.63 to 2.78 Å, 5 Ga (1 at 2.76, 2 at 3.03 and 2 at 3.31 Å) and 1 Sc at 2.87 Å", "Ga2": "6 Mn (2 at 2.57 and 4 at 2.60 Å), 5 Ga at 2.91 to 3.31 Å and 2 Sc at 2.95 and 3.03 Å", "Ga3": "6 Mn (2 at 2.58, 2 at 2.61 and 2 at 2.65 Å), 5 Ga at 2.81 to 3.17 Å and 1 Sc at 3.09 Å"}, "lowest_mixture_of_other_formulas": [{"formula": "MnGa", "space_group": "P4/mmm", "share_of_atoms": 0.462, "formation_energy_eV_per_atom": -0.236, "structure_is_from": "the Materials Project"}, {"formula": "Mn3Ga", "space_group": "I4/mmm", "share_of_atoms": 0.308, "formation_energy_eV_per_atom": -0.172, "structure_is_from": "the Materials Project"}, {"formula": "ScGa2", "space_group": "Imma", "share_of_atoms": 0.231, "formation_energy_eV_per_atom": -0.624, "structure_is_from": "the Materials Project"}], "energy_above_that_mixture_meV_per_atom": 27}, "structure": {"cell": {"a": 8.498, "b": 8.988, "c": 5.18}, "sites": [["Sc", "2a", 0, 0, 0], ["Mn", "4c", 0.2466, 0, 0.4975], ["Mn", "8e", 0.2456, 0.2538, 0.7655], ["Ga", "4c", 0.3379, 0, 0.9822], ["Ga", "4d", 0, 0.1659, 0.5087], ["Ga", "4d", 0, 0.3434, 0.0385]], "relaxed_in": "r²SCAN", "before_relaxation": {"source": "a calculated one from the Alexandria database", "space_group": "Immm", "cell": {"a": 5.129, "b": 8.492, "c": 8.534}, "sites": [["Sc", "2a", 0, 0, 0], ["Mn", "4j", 0.5, 0, 0.2449], ["Mn", "8k", 0.25, 0.25, 0.25], ["Ga", "4g", 0, 0.3389, 0], ["Ga", "4h", 0, 0.3186, 0.5], ["Ga", "4i", 0, 0, 0.3257]]}}, "notes_on_the_results": {"notes": ["The crystal's relaxation began in space group Immm with 13 atoms in the primitive cell, and didn't keep that symmetry.", "No other structure of this formula was found to lie lower."]}, "run_times": {"relaxation_and_ground_state": ["The learned potential PET-OMat, first guess at the structure, which DFT may not use (13 atoms): 8 s on 4 vCPUs (AMD EPYC).", "r²SCAN single point, 2 runs (13 atoms, spin-polarised): 30 s (45 k-points) and 36 s (160 k-points, light settings) on 4 vCPUs (AMD EPYC).", "r²SCAN relaxation, 4 runs (spin-polarised): from 32 s (13 atoms, 256 k-points, 6 steps) to 57 s (26 atoms, 90 k-points, 7 steps) on 16 vCPUs (AMD EPYC), summing to 2.7 min.", "r²SCAN single point, 4 runs (13 atoms, 160 k-points, light settings): from 11 s to 31 s (spin-polarised) on 4 vCPUs (AMD EPYC), summing to 73 s.", "r²SCAN single point, 17 runs (spin-polarised): from 9 s (13 atoms, 160 k-points, light settings) to 49 s (26 atoms, 224 k-points) on 16 vCPUs (AMD EPYC), summing to 5.6 min.", "r²SCAN single point with band energies (26 atoms, 224 k-points, bands at 135 k-points, spin-polarised): 3.0 min on 16 vCPUs (AMD EPYC).", "Together these used 3.2 vCPU-hours."]}}